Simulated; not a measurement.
{"series": "Exchange of F in MF4 with H2S, in the gas", "what_changes": "the central atom, M", "about": "These values are gathered from the members' own records, and the series may have further members that aren't given here. A pair of members is compared in the methods that have both. The methods disagree on it if two put it in opposite orders, each by more than any stated margin, and it's otherwise too close to tell if one is within that margin. Signs are counted likewise. A percentage is null where the mean size is within the margin. Agreement between methods doesn't show that they're right.", "quantities": [{"quantity": "the reaction's enthalpy at 298 K, in kJ/mol", "methods_and_checks": ["Single points, in Gaussian bases, on PBE0-D3(BJ) structures, with shared vibrational and spin–orbit terms. CCSD(T) is in a triple-zeta basis, with MP2's correction to quadruple zeta. A member may never have been made. The check that follows covers only the members that are marked as within it. On 30 measured exchange enthalpies (nearly all the mean, per ligand, of replacing all of a centre's halides, methyls or hydrides with HF or water), ωB97M-V is off by a mean of 5 kJ/mol (11%), and passes the marks that were set beforehand."], "members": [{"member": "TiF4", "ωB97M-V": 88.3, "PBE0-D3(BJ)": 78.4, "r²SCAN-D4": 85.8, "ωB97M(2)": 85.2, "CCSD(T)": 80.2}, {"member": "ZrF4", "ωB97M-V": 96.1, "PBE0-D3(BJ)": 86.4, "r²SCAN-D4": 93.3, "ωB97M(2)": 94.1, "CCSD(T)": 89.6}, {"member": "HfF4", "ωB97M-V": 90.5, "PBE0-D3(BJ)": 82.5, "r²SCAN-D4": 91.1, "ωB97M(2)": 88.4, "CCSD(T)": 94.0}, {"member": "SiF4", "ωB97M-V": 89.1, "PBE0-D3(BJ)": 79.9, "r²SCAN-D4": 91.0, "ωB97M(2)": 89.8, "CCSD(T)": 96.0}, {"member": "GeF4", "ωB97M-V": 0.9, "PBE0-D3(BJ)": -5.8, "r²SCAN-D4": 3.4, "ωB97M(2)": 2.6, "CCSD(T)": 1.2}, {"member": "SnF4", "ωB97M-V": -26.6, "PBE0-D3(BJ)": -34.5, "r²SCAN-D4": -23.1, "ωB97M(2)": -25.9, "CCSD(T)": -30.4}], "agreement": {"margin": 4.0, "all methods": {"on_each_member's_sign": {"agree": 5, "disagree": 0, "too_close_to_tell": 1}, "on_each_pair's_order": {"agree": 10, "disagree": 2, "too_close_to_tell": 3}}, "PBE0-D3(BJ) against ωB97M-V": {"on_each_member's_sign": {"agree": 5, "disagree": 0, "too_close_to_tell": 1}, "on_each_pair's_order": {"agree": 11, "disagree": 0, "too_close_to_tell": 4}, "mean_difference": -8.57, "mean_absolute_difference_as_percent_of_the_mean_size": 13.1, "mean_absolute_difference_in_changes_between_members_as_percent_of_their_mean_size": 2.6}, "r²SCAN-D4 against ωB97M-V": {"on_each_member's_sign": {"agree": 5, "disagree": 0, "too_close_to_tell": 1}, "on_each_pair's_order": {"agree": 10, "disagree": 0, "too_close_to_tell": 5}, "mean_difference": 0.533, "mean_absolute_difference_as_percent_of_the_mean_size": 3.5, "mean_absolute_difference_in_changes_between_members_as_percent_of_their_mean_size": 5.4}, "ωB97M(2) against ωB97M-V": {"on_each_member's_sign": {"agree": 5, "disagree": 0, "too_close_to_tell": 1}, "on_each_pair's_order": {"agree": 12, "disagree": 0, "too_close_to_tell": 3}, "mean_difference": -0.683, "mean_absolute_difference_as_percent_of_the_mean_size": 2.6, "mean_absolute_difference_in_changes_between_members_as_percent_of_their_mean_size": 4.0}, "CCSD(T) against ωB97M-V": {"on_each_member's_sign": {"agree": 5, "disagree": 0, "too_close_to_tell": 1}, "on_each_pair's_order": {"agree": 10, "disagree": 2, "too_close_to_tell": 3}, "mean_difference": -1.28, "mean_absolute_difference_as_percent_of_the_mean_size": 7.4, "mean_absolute_difference_in_changes_between_members_as_percent_of_their_mean_size": 12.4}}}, {"quantity": "the saddle point's enthalpy over the separate reactants at 298 K, in kJ/mol", "methods_and_checks": ["Single points, in Gaussian bases, on PBE0-D3(BJ) structures, with shared vibrational and spin–orbit terms. CCSD(T) is in a triple-zeta basis, with MP2's correction to quadruple zeta. A member may never have been made. The check that follows covers only the members that are marked as within it. A check on 9 measured activation energies (of β-hydride elimination from alkyls of B, Al and Ga, and of the decay of SiH4, Si2H6 and GeH4) missed its marks, as only 5 gave a saddle in PBE0. With ωB97M-V added for such saddles, 9 of the same cases give one, and ωB97M-V is off by a mean of 10 kJ/mol (6.3%), and most on Si2H6, whose saddle lies under its products. Its changes between like molecules are 83% off, and too few are clear for a verdict. Any complex of the two reactants isn't calculated here. Where a Lewis acid meets a base such as NH3 or H2O, the barrier from their complex can be higher by 100 kJ/mol or more."], "members": [{"member": "TiF4", "note": "In enthalpy the saddle lies below the separate products, so parting those takes more than this barrier.", "ωB97M-V": 84.1, "PBE0-D3(BJ)": 70.3, "r²SCAN-D4": 64.2, "ωB97M(2)": 83.4, "CCSD(T)": 82.1}, {"member": "ZrF4", "note": "In enthalpy the saddle lies below the separate products, so parting those takes more than this barrier.", "ωB97M-V": 54.9, "PBE0-D3(BJ)": 44.0, "r²SCAN-D4": 39.5, "ωB97M(2)": 56.2, "CCSD(T)": 55.4}, {"member": "HfF4", "note": "In enthalpy the saddle lies below the separate products, so parting those takes more than this barrier.", "ωB97M-V": 51.4, "PBE0-D3(BJ)": 41.7, "r²SCAN-D4": 38.3, "ωB97M(2)": 52.1, "CCSD(T)": 58.1}, {"member": "SiF4", "ωB97M-V": 165.1, "PBE0-D3(BJ)": 150.0, "r²SCAN-D4": 148.0, "ωB97M(2)": 174.0, "CCSD(T)": 184.9}, {"member": "GeF4", "ωB97M-V": 83.9, "PBE0-D3(BJ)": 70.2, "r²SCAN-D4": 61.5, "ωB97M(2)": 90.6, "CCSD(T)": 96.7}, {"member": "SnF4", "ωB97M-V": 11.4, "PBE0-D3(BJ)": -3.1, "r²SCAN-D4": -11.2, "ωB97M(2)": 15.7, "CCSD(T)": 18.9}], "agreement": {"margin": 4.0, "all methods": {"on_each_member's_sign": {"agree": 5, "disagree": 1}, "on_each_pair's_order": {"agree": 13, "disagree": 0, "too_close_to_tell": 2}}, "PBE0-D3(BJ) against ωB97M-V": {"on_each_member's_sign": {"agree": 5, "disagree": 0, "too_close_to_tell": 1}, "on_each_pair's_order": {"agree": 13, "disagree": 0, "too_close_to_tell": 2}, "mean_difference": -12.9, "mean_absolute_difference_as_percent_of_the_mean_size": 17.2, "mean_absolute_difference_in_changes_between_members_as_percent_of_their_mean_size": 4.2}, "r²SCAN-D4 against ωB97M-V": {"on_each_member's_sign": {"agree": 5, "disagree": 1}, "on_each_pair's_order": {"agree": 13, "disagree": 0, "too_close_to_tell": 2}, "mean_difference": -18.4, "mean_absolute_difference_as_percent_of_the_mean_size": 24.5, "mean_absolute_difference_in_changes_between_members_as_percent_of_their_mean_size": 8.0}, "ωB97M(2) against ωB97M-V": {"on_each_member's_sign": {"agree": 6, "disagree": 0}, "on_each_pair's_order": {"agree": 13, "disagree": 0, "too_close_to_tell": 2}, "mean_difference": 3.53, "mean_absolute_difference_as_percent_of_the_mean_size": 5.0, "mean_absolute_difference_in_changes_between_members_as_percent_of_their_mean_size": 7.7}, "CCSD(T) against ωB97M-V": {"on_each_member's_sign": {"agree": 6, "disagree": 0}, "on_each_pair's_order": {"agree": 13, "disagree": 0, "too_close_to_tell": 2}, "mean_difference": 7.55, "mean_absolute_difference_as_percent_of_the_mean_size": 10.9, "mean_absolute_difference_in_changes_between_members_as_percent_of_their_mean_size": 16.4}}}]}